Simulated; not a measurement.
{"formula": "CaCo12B6", "space_group": "R-3m", "property": "plasma frequency and Fermi velocity", "method": {"name": "r²SCAN", "program": "The DFT code and BoltzTraP2 26.3.1", "known_error": "In our tests on 28 metals, its plasma frequencies missed the measured ones by 13% in the median and were mostly too high, most of all in the magnets Fe and FeSn, at 1.7 and 2.6 times the measured."}, "notes": ["BoltzTraP2 interpolated the bands from 1024 irreducible k-points. The sums over the Fermi surface are at 300 K, without spin–orbit coupling. The plasma frequency is Drude's, unscreened. All electrons are taken to have one mean free path λ, which isn't calculated. Correlations that make electrons heavier are left out.", "These are the figures of the magnetic order that is given, and can change much with that order.", "The remaining notes are on the crystal's structure and ground state.", "r²SCAN puts the magnetic metals Cr, Fe and Co too low in energy beside many of their compounds, so one that has been made can seem unstable, most of all where that element is among its competing phases.", "r²SCAN can give a metal moments that are too large, or that the real one lacks, and can choose the wrong order."], "caution": "The crystal's structure or ground state is in some doubt; see the notes after the results.", "structure": {"cell": {"a": 9.36, "c": 7.39}, "sites": [["Ca", "3a", 0, 0, 0], ["Co", "18g", 0.3679, 0, 0.5], ["Co", "18h", 0.0914, 0.9086, 0.3694], ["B", "18h", 0.1487, 0.8513, 0.6202]], "relaxed_in": "r²SCAN", "starting_structure": "a calculated one from the Open Quantum Materials Database"}, "values": {"plasma_frequency_eV": 2.64, "rms_fermi_velocity_1e5_m_per_s": 2.28, "resistivity_times_mean_free_path_1e-16_ohm_m2": 20.3, "lowest_plasma_frequency_eV": 2.16, "highest_plasma_frequency_eV": 2.85, "resistivity_times_mean_free_path_along_best_axis_1e-16_ohm_m2": 18.4, "resistivity_times_mean_free_path_along_worst_axis_1e-16_ohm_m2": 25.3, "spin_polarisation_of_current_percent": 78}, "ground_state": {"method": "r²SCAN", "program": "dft", "energy_above_hull_meV_per_atom": 33, "magnetic_order": "ferromagnetic", "kind_of_order_is_decided_in_this_method": false}, "notes_on_the_results": {"notes": ["The plasma frequency is 2.85 eV in the ab plane and 2.16 along c, with a root mean square of 2.64.", "The resistivity times λ is 18.4 × 10⁻¹⁶ Ω m² in the ab plane and 25.3 along c, with a harmonic mean of 20.3.", "The mean plasma frequency is 2.49 eV for the majority spin and 0.88 eV for the minority spin, which add in squares. In these sums the two spins have 0.22 and 0.29 states per eV and atom, with root-mean-square velocities of 3.27 and 1.01 × 10⁵ m/s. With one relaxation time, the current's spin polarisation is 78%, in favour of the majority spin.", "The remaining notes are on the crystal's structure and ground state.", "The magnetic order is undecided, since the lowest states are too close to rank with confidence."]}, "run_times": {"this_property": ["r²SCAN single point with band energies, 11 runs (19 atoms, 1,024 k-points, spin-polarised): from 46 s (bands at 55 k-points) to 97 s (bands at 320 k-points) on 16 vCPUs (AMD EPYC), summing to 13 min.", "BoltzTraP2, band interpolation and Boltzmann transport, 4 runs (19 atoms): from 5 s (22 bands, 55 irreducible k-points) to 14 s (24 bands, 1,024 irreducible k-points) on 4 vCPUs (AMD EPYC), summing to 32 s.", "Together these used 3.5 vCPU-hours."]}}